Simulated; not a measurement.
{"formula": "Rb2MnCl4", "space_group": "I4/mmm", "property": "refractive index and optical absorption", "method": {"name": "r²SCAN+U+rVV10 by independent particles, moved to HSE06's gap, without excitons, local fields, phonons or spin–orbit coupling", "program": "dft", "known_error": "We have no test on magnets, and in our tests on 54 other crystals with direct gaps over 1.2 eV, it missed the refractive index measured below the gap by 3% on average."}, "notes": ["In a magnet one shift for all transitions is crude, and those within an ion's own shell, which colour many such crystals, are missing.", "The onsets share the error of HSE06's gap. We have no test on such salts of divalent manganese, and in our tests on ten ionic halides without moments, to which it gave 4 to 6 eV, HSE06 was 1.1 to 2.6 eV narrower than the measured band gap.", "The remaining notes are on the crystal's structure and ground state.", "In our tests on five chlorides and bromides, the gap in r²SCAN with a U was up to 1.5 eV too narrow.", "r²SCAN+U+rVV10 can choose the wrong magnetic order, or give one to a crystal that really has none."], "caution": "The crystal's structure or ground state is in some doubt; see the notes after the results.", "values": {"refractive_index_at_long_wavelengths": 1.66, "electronic_permittivity": 2.76, "refractive_index_at_589_nm": 1.68, "birefringence_at_long_wavelengths": 0.006, "birefringence_at_589_nm": 0.008, "abbe_number": 43, "onset_of_direct_absorption_at_1_per_μm_eV": 5.7, "onset_above_band_gap_eV": 0.3, "onset_of_direct_absorption_at_10_per_μm_eV": 6.33, "direct_absorption_at_589_nm_per_μm": 0, "efficiency_of_an_ideal_solar_cell_0.5_μm_thick_by_direct_absorption_percent": 0.0}, "measured": ["Measured: electronic permittivity 2.6 (K2NiF4 type, in the basal plane, 300 K, far-infrared reflectivity).", "Measured: electronic permittivity 3.2 (K2NiF4 type, along c, 300 K, far-infrared reflectivity).", "Measured: electronic permittivity 2.6 (K2NiF4 type, in the basal plane, 80 K, far-infrared reflectivity)."], "structure": {"cell": {"a": 5.015, "c": 16.096}, "sites": [["Rb", "4e", 0, 0, 0.3582], ["Mn", "2a", 0, 0, 0], ["Cl", "4c", 0, 0.5, 0], ["Cl", "4e", 0, 0, 0.1576]], "relaxed_in": "r²SCAN+U+rVV10 (U = 1.7 eV on Mn)", "starting_structure": "a measured one from the Crystallography Open Database"}, "ground_state": {"method": "r²SCAN+U+rVV10", "program": "dft", "energy_above_hull_meV_per_atom": 0, "magnetic_order": "antiferromagnetic"}, "notes_on_the_results": {"notes": ["Every transition is moved up by 0.90 eV, which makes the least direct gap 5.62 eV, as in HSE06. The band gap in HSE06 is 5.40 eV, and without phonons nothing is absorbed between the two.", "The transition across r²SCAN+U+rVV10's least direct gap is forbidden or nearly so: its Kane energy 2|p|²/m is under 0.01 eV. The first transition at that point whose mean Kane energy is 1 eV or more lies 0.87 eV higher.", "The polarisations' onsets lie close together: their spread, from where one reaches 1 per μm to where all do, is 0.07 eV.", "Up to 13 eV, the mean ε₂, smoothed, has peaks of 2.5 at 7.2 eV, 2.9 at 8.9 eV and 3.7 at 10.6 eV.", "The remaining notes are on the crystal's structure and ground state.", "Only estimates put some other structures of this formula higher, so one may still be lower. They rest on stored DFT results in the DFT code's r²SCAN+U, shifted by a fit to the scale of the DFT code's r²SCAN+U+rVV10. Only the shift depends on structures that a learned potential relaxed."]}, "run_times": {"this_property": ["HSE06 single point with band energies (14 atoms, 3×3×3 k-mesh, bands at 5 k-points, spin-polarised): 33 s on 16 vCPUs (AMD EPYC).", "r²SCAN+U+rVV10 single point with independent-particle optics, 2 runs (14 atoms, 120 k-points, spin-polarised): 24 s (1 k-point for the optics, 50 empty bands) and 6.8 min (82 empty bands) on 16 vCPUs (AMD EPYC).", "Together these used 2.1 vCPU-hours."]}}